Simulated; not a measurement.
{"formula": "Ba3MnNb2O9", "space_group": "P-3m1", "property": "electric field gradients and quadrupole couplings", "method": {"name": "r²SCAN+U (U = 1.7 eV on Mn)", "program": "dft", "known_error": "In our tests on 74 crystals, none a known magnet or with a U, 83 quadrupole couplings lay typically 10% from the measured ones, but small ones can be far off, and in four salts with nearly degenerate d orbitals Fe's Mössbauer splittings were mostly 1.6 to 3 times too large."}, "notes": ["The gradients are for atoms at rest. Vzz is the tensor's principal value of largest size. A coupling is the size of eQVzz/h, for the isotope's tabulated quadrupole moment Q (Stone, IAEA, INDC(NDS)-0833, 2021). A site's number counts its element's sites in the structure's order.", "The gradients are those of the magnetic state, whose order, uneven filling of the orbitals or slight distortion can give a site a gradient or an asymmetry that the structure's symmetry forbids. Where it makes a site's atoms differ, the largest is given. An NQR line leaves out the hyperfine field of that order, which would split it.", "The remaining notes are on the crystal's structure and ground state.", "In our tests on oxides of divalent Mn or Ni, the gap in r²SCAN with a U was mostly too narrow, by up to 1.8 eV.", "r²SCAN+U can choose the wrong magnetic order, or give one to a crystal that really has none."], "structure": {"cell": {"a": 5.831, "c": 7.169}, "sites": [["Ba", "1a", 0, 0, 0], ["Ba", "2d", "1/3", "2/3", 0.3338], ["Mn", "1b", 0, 0, 0.5], ["Nb", "2d", "1/3", "2/3", 0.8252], ["O", "3e", 0.5, 0, 0], ["O", "6i", 0.1739, 0.8261, 0.6791]], "relaxed_in": "r²SCAN+U (U = 1.7 eV on Mn)", "starting_structure": "a measured one from the Crystallography Open Database"}, "values": {"sites": {"Ba1": {"Vzz_1e21_V_per_m2": 0.074, "asymmetry": 0.0, "isotope": "137Ba", "quadrupole_coupling_size_MHz": 0.421, "highest_NQR_line_MHz": 0.21}, "Ba2": {"Vzz_1e21_V_per_m2": 0.36, "asymmetry": 0.0, "isotope": "137Ba", "quadrupole_coupling_size_MHz": 2.07, "highest_NQR_line_MHz": 1.03}, "Mn": {"Vzz_1e21_V_per_m2": -0.71, "asymmetry": 0.03, "isotope": "55Mn", "quadrupole_coupling_size_MHz": 5.63, "highest_NQR_line_MHz": 1.69}, "Nb": {"Vzz_1e21_V_per_m2": 1.05, "asymmetry": 0.01, "Vzz_axis": "along c", "isotope": "93Nb", "quadrupole_coupling_size_MHz": 8.15, "highest_NQR_line_MHz": 1.36}, "O1": {"Vzz_1e21_V_per_m2": 1.71, "asymmetry": 0.06, "isotope": "17O", "quadrupole_coupling_size_MHz": 1.06, "highest_NQR_line_MHz": 0.317}, "O2": {"Vzz_1e21_V_per_m2": 0.8, "asymmetry": 0.29, "isotope": "17O", "quadrupole_coupling_size_MHz": 0.495, "highest_NQR_line_MHz": 0.146}}}, "ground_state": {"method": "r²SCAN+U", "program": "dft", "energy_above_hull_meV_per_atom": 0, "magnetic_order": "antiferromagnetic"}, "notes_on_the_results": {"notes": ["By Löwdin's projections, Nb's d orbitals hold 3.09 electrons, and dxy + dx²−y² − (dxz + dyz)/2 − dz² is +0.01, with z along the axis of Vzz. These counts move charge from anions to cations, so they compare only between sites with like neighbours, and to about 0.03 electron. A positive imbalance makes Vzz more positive, but uneven p orbitals, which aren't counted, often outweigh it."]}, "run_times": {"this_property": ["r²SCAN+U single point with electric field gradients (30 atoms, 144 k-points, spin-polarised): 19 s on 16 vCPUs (AMD EPYC).", "r²SCAN+U single point (30 atoms, 144 k-points, spin-polarised): 78 s on 16 vCPUs (Intel Xeon).", "Together these used 26 vCPU-minutes."]}}